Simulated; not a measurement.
{"formula": "BaMg3TiN4", "space_group": "Cm", "property": "point defect", "of": {"defect": "Nb on Ti's site"}, "method": {"name": "r²SCAN supercell at one k-point, searched from several starting structures in PBEsol, relaxed in VASP, given its energies by single points in our DFT code, corrected for its size, and set against HSE06's band edges", "program": "VASP 6.6.1 for the supercells' structures, with our DFT code for their energies, our DFT code for the band edges and the permittivity, and pydefect 0.10.1 for the correction", "known_error": "Twenty donors' levels were 0.15 eV from measured ones on average, but the seven deeper than 0.1 eV were 0.4 off and the worst 1.4; formation energies were 0.5 eV off for Schottky and Frenkel pairs, nearly all in halides, and a like calculation of neutral oxygen vacancies was 0.8 eV off. All those tests but the oxygen vacancies' had VASP's energies for the supercells, and not our DFT code's. The cells weren't relaxed again in our DFT code, which would usually change the energies only slightly. A capture's relaxation and emission peak are more sensitive to that."}, "notes": ["Charges from +1 to −1 were calculated, in a supercell of 72 atoms whose images lie 11.0 Å apart. There, at one mean-value k-point, away from Γ, VASP relaxed eleven defect structures with PBEsol, and then, with r²SCAN, the best at each charge that the defect held. A relaxation stops, often at its first step in the second functional, once it is predicted to gain under 4 meV more in the first or 8 meV in the second, and that gain is counted. One that runs out of steps may have up to 50 meV left. The size correction (after Kumagai and Oba) uses a static permittivity of 14.8 to 17.2 by axis.", "Where Nb has a partly filled d or f shell, its levels are less sure, since r²SCAN misplaces such a shell.", "The remaining notes are on the crystal's structure and ground state.", "The gap in r²SCAN is typically 20 to 30% too narrow, by our tests."], "caution": "Some of these results are doubtful; see the notes after them.", "values": {"host_band_gap_eV": 3.33, "stable_charges": [1, 0], "further_charges_may_be_stable": true, "transition_levels": [{"charges": "+1/0", "above_valence_band_eV": 2.79, "below_conduction_band_eV": 0.53, "kind": "electron localised at the defect"}], "formation_energy_with_fermi_level_at_valence_band_top_eV": {"+1": -1.69, "0": 1.1, "-1": 4.46}, "formation_energy_with_fermi_level_in_mid_gap_eV": -0.03, "growth_for_these_energies": {"favours_the_defect": "most", "chemical_potentials_from_elements_at_0_K_eV": {"Nb": -1.05, "Ti": -1.88}, "in_equilibrium_with": ["solid Mg₃N₂ from the Materials Project", "solid BaMg₂ from the Materials Project", "solid Ba₂NbN₃ from the Materials Project", "solid MgTiN₂ from the Materials Project"]}, "unpaired_electrons": {"+1": 0, "0": 1}, "capture_of_a_carrier": {"charge_before": 0, "captures": "hole", "zero_phonon_line_eV": 2.79, "relaxation_energy_eV": 0.53, "mean_phonon_energy_meV": 73, "huang_rhys_factor": 7.3, "classical_barrier_to_nonradiative_capture_eV": 2.43, "emission_peak_if_radiative_eV": 2.26, "emission_width_at_300_K_eV": 0.49}}, "structure": {"cell": {"a": 11.807, "b": 3.516, "c": 8.434, "beta": 134.28}, "sites": [["Ba", "2a", 0, 0, 0], ["Mg", "2a", 0.1848, 0, 0.5553], ["Mg", "2a", 0.3748, 0, 0.1948], ["Mg", "2a", 0.651, 0, 0.8303], ["Ti", "2a", 0.8204, 0, 0.4572], ["N", "2a", 0.2541, 0, 0.8546], ["N", "2a", 0.4044, 0, 0.6183], ["N", "2a", 0.62, 0, 0.3696], ["N", "2a", 0.7781, 0, 0.1967]], "relaxed_in": "r²SCAN", "starting_structure": "a calculated one, made by putting other elements into a structure from the Materials Project or the Crystallography Open Database and relaxing it with the learned potential PET-OMat"}, "ground_state": {"method": "r²SCAN", "program": "our DFT code", "energy_above_hull_meV_per_atom": 0, "magnetic_order": "none"}, "notes_on_the_results": {"notes": ["Aligned by the mean electrostatic potential, HSE06's valence-band top lies 0.51 eV below r²SCAN's, and its conduction-band bottom 0.21 eV above r²SCAN's, whose gap is 2.61 eV with the supercell's settings. Unless it is said below, a deep level stays put while those edges move, so its depth changes by that edge's shift.", "The formation energies and levels are from single points in our DFT code with r²SCAN, at the same k-point, on the structures that VASP relaxed: the perfect cell's and the defect's at charges of +1, 0 and −1, and also as the trapped electron distorts it. The elements' energies are our DFT code's too, as the chemical potentials are. The structures, the spins, the orbitals that decide which states count and the relaxation that follows a capture are VASP's. So are r²SCAN's own gap and band edges above, and the energy by which the perfect crystal traps a carrier, which therefore compares only roughly with the energies here.", "At the level (+1/0) the electron is localised on a single Nb (one with 4 N neighbours). Its energy is taken from the orbital that it fills, in the distorted cell with that orbital empty, since r²SCAN would spread it out, and moves with the conduction-band bottom from r²SCAN to HSE06. It isn't known whether the defect can turn negative, since no starting structure put a second electron into the first one's distortion.", "At a charge of +1, it has 4 N at 1.93 to 2.02 Å, where Ti had 4 N at 1.88 to 2.01 Å. At a charge of 0 the defect has the localised electron. 57% of its orbital is on one Nb, with 7% on one Ti nearby. The Nb's 4 bonds to N, of 1.93 to 2.02 Å, lengthen by between 0.00 and 0.10 Å.", "At a charge of 0 the defect can capture a hole from the valence-band top, which frees 2.79 eV. The atoms then move, by 1.6 amu^½ Å in mass-weighted distance, and give 0.53 eV to phonons, so the emission peaks at 2.26 eV. Of that relaxation, 0.20 eV is the correction for the cell's size, mostly for the ions' polarisation beyond it. The motion and its forces are only those within the cell. By the forces that set off that motion, the phonons' mean energy is 73 meV, and so the Huang–Rhys factor is 7.3. That makes the band 0.46 eV wide at half its height in the cold, and 0.49 eV at 300 K. The two states' parabolas cross 2.4 eV up, which is the classical barrier to capture without light. Any error in HSE06's gap passes into these energies. Stiff modes rule the phonons' mean energy, so the Huang–Rhys factor is a lower bound. This isn't the light of a transition within Nb's own d or f shells, which wasn't calculated. The hole is taken from its band's edge, though by this method it first traps itself in this crystal, by 0.18 eV, which would lower the zero-phonon line by as much. In our tests in GaN, this method's emission peaks were 0.15 to 0.9 eV too low.", "Whether the perfect crystal traps an electron as deeply isn't known.", "N₂ is taken as no richer than at 1000 K and 1 bar, and all else is at 0 K. With the Fermi level less than 1.69 eV above the valence-band top its energy is below zero, so it would form until it had pushed the Fermi level back.", "Only the nearest neighbours are listed, so longer bonds may be left out. HSE06 often makes so wide a gap too narrow, by a few tenths of an eV or, in the widest, by over 2 eV, so levels may lie further from one edge or both than is given, and one just inside the true gap may be missed. The edges' error also passes into the formation energies of charged states, and of those with a shallow or localised carrier."]}, "run_times": {"this_property": ["Our DFT code, r²SCAN single point (9 atoms, 81 k-points): 16 s on 4 vCPUs (Intel Xeon).", "Our DFT code, HSE06 single point with band energies (9 atoms, 81 k-points, bands at 8 k-points): 83 s on 16 vCPUs (AMD EPYC).", "Our DFT code, r²SCAN single point with band energies (9 atoms, 192 k-points, bands at 4 k-points): 18 s on 4 vCPUs (Intel Xeon).", "Our DFT code, r²SCAN DFPT Γ-point phonons, permittivity and Born charges with their ground state (9 atoms, 144 k-points, further k-points of its own for the field's response): 22 s on 16 vCPUs (AMD EPYC).", "pydefect, finite-size charge corrections, 21 runs: 1 to 3 s each on 4 vCPUs (AMD EPYC), summing to 40 s.", "Our DFT code, r²SCAN single point, 5 runs (72 atoms, 1 k-point): from 18 s (charged cell) to 71 s on 4 vCPUs (Intel Xeon), summing to 3.5 min.", "Our DFT code, r²SCAN single point with band energies (9 atoms, 192 k-points, bands at 18 k-points): 17 s on 4 vCPUs (Intel Xeon).", "Its runs, timed or not, include those on the perfect crystal, and any on an element, but not those behind its hull of competing phases."]}}